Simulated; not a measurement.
{"formula": "Ra2ZnTeO6", "space_group": "Fm-3m", "property": "spin–orbit splittings at the band edges", "method": {"name": "r²SCAN with spin–orbit coupling", "program": "dft", "known_error": "In our tests on 11 semiconductors with no atom heavier than tellurium, r²SCAN's split-off energies were typically 5% under the measured ones (in Carrier and Wei, arXiv:cond-mat/0403409), while its gaps are usually too narrow, and its spin splittings have had only one test against measurement (Sakano et al., arXiv:1205.3005)."}, "notes": ["The bands, and so the gap, were made self-consistent with spin–orbit coupling, with no atom moved.", "The crystal has an inversion, which with time reversal keeps every level twofold, so no band's spins are split.", "The remaining notes are on the crystal's structure and ground state.", "Nearly all the compounds of Ra from which the hull is built are copies of like elements' compounds, so a missing competing phase is likelier than usual.", "The gap of an oxide of Zn, Cd, In or tetravalent Sn in r²SCAN is often half the real one."], "caution": "Some of these results are doubtful; see the notes after them.", "structure": {"cell": {"a": 8.279}, "sites": [["Ra", "8c", 0.25, 0.25, 0.25], ["Zn", "4a", 0, 0, 0], ["Te", "4b", 0.5, 0.5, 0.5], ["O", "24e", 0.2638, 0, 0]], "relaxed_in": "r²SCAN", "starting_structure": "a guess, made by putting other elements into another crystal's structure, with its cell estimated from like compounds, by learned potentials and a fit to DFT's volumes"}, "values": {"r²SCAN_gap_without_the_coupling_eV": 1.18, "r²SCAN_gap_with_the_coupling_eV": 1.19, "valence_top_at": "Γ", "conduction_bottom_at": "Γ", "valence_spin_splitting_meV": 0, "valence_spin_splitting_coefficient_α_eV_Å": 0, "conduction_spin_splitting_meV": 0, "conduction_spin_splitting_coefficient_α_eV_Å": 0}, "ground_state": {"method": "r²SCAN", "program": "dft", "energy_above_hull_meV_per_atom": 0, "magnetic_order": "none"}, "notes_on_the_results": {"notes": ["Without the coupling, the valence edge at Γ is a threefold level. With it, the second pair of levels there lies under 1 meV lower than the first, and the third 18 meV lower. The closest fit to one threefold level has a split-off energy of 18 meV. That doesn't count as a value, since without the coupling another level lies 334 meV lower, and the coupling here may be strong enough to mingle the two.", "Without the coupling, the conduction edge isn't a threefold level that lies clear of the other bands, so it gets no split-off energy."]}, "run_times": {"this_property": ["r²SCAN+SOC single point with band energies (10 atoms, 4×4×4 k-mesh, with a search for the band edges over many further k-points): 43 s on 16 vCPUs (Intel Xeon)."]}}